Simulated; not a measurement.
{"formula": "CsLi3Np2S6", "space_group": "C2/m", "property": "relaxed structure and formation energy", "method": {"name": "r²SCAN+rVV10", "program": "dft", "known_error": "On compounds of Pa to Cm in our tests, with or without rVV10, it missed over 50 measured formation enthalpies by 0.07 to 0.08 eV per atom and 147 volumes by 2.2% on average."}, "notes": ["A learned potential took the relaxation's first steps, and DFT finished it. No distortion of lower symmetry was looked for, except any that an order of spins or orbitals brings, so the crystal may be unstable against one.", "The values with spin–orbit coupling rest on a further run, with no atom moved and the spins started along c. All the others leave it out. With Pa to Cm we haven't tested the coupling's effect on the formation energy against measurement, and it can differ much between functionals and between programs.", "The hull is built from a list of measured and predicted phases of these elements, in the same method. Most of those were relaxed by a learned potential and then loosely by DFT, which in a few left the potential's cell as it was.", "In our tests the cohesive energies of Th to Cm missed by up to 1 eV per atom.", "A label such as Li1 counts that element's sites, in the structure's order.", "The formation energy is relative to bcc Cs, bcc Li, α-Np and orthorhombic S₈.", "Our list of phases has no other structure of this formula, so none was compared.", "A partly filled 5f shell has several states in r²SCAN, and a calculation can end in one that is up to 0.1 eV per atom above the lowest, with another gap and another ranking of the magnetic orders.", "The moments on neptunium are the spins alone, without the orbital moment, which opposes the spin and is usually as large or larger. The real moments on neptunium, and their order, may be quite different, or they may vanish.", "Neptunium has no stable isotope, so this crystal is radioactive.", "With spin–orbit coupling a gap in r²SCAN+rVV10 is usually too narrow, so it needn't be nearer the real one than the gap without.", "r²SCAN+rVV10 can choose the wrong magnetic order, or give one to a crystal that really has none."], "values": {"formation_energy_eV_per_atom": -1.627, "energy_above_hull_meV_per_atom": 101, "cohesive_energy_eV_per_atom": 4.46, "band_gap_eV": 0.91, "gap_is_direct": false, "least_direct_gap_eV": 1.03, "density_g_per_cm3": 4.44, "volume_Å3_per_atom": 25.57, "magnetic_order": "antiferromagnetic", "kind_of_order_is_decided_in_this_method": true, "net_moment_μB_per_formula_unit": 0.0, "formation_energy_with_spin_orbit_eV_per_atom": -1.605, "band_gap_with_spin_orbit_eV": 0.76, "dimensions_of_bonding": 3, "is_polar": false, "nearest_neighbours_Å": {"Li–S": 2.38, "Np–S": 2.54, "Cs–S": 3.52}, "neighbours": {"Cs": "6 S (4 at 3.52 and 2 at 3.58 Å)", "Li1": "6 S (2 at 2.51 and 4 at 2.84 Å, the nearest two 180° apart) [LiS₆ octahedron, uneven bonds]", "Li2": "4 S (1 at 2.38, 1 at 2.47 and 2 at 2.57 Å) [LiS₄, with angles of 97, 100, 103 and 153°]", "Np": "6 S at 2.54 to 2.81 Å [NpS₆ octahedron, uneven bonds, angles 81 to 100°]", "S1": "3 Li (1 at 2.51 and 2 at 2.57 Å) and 3 Np (1 at 2.76 and 2 at 2.81 Å)", "S2": "1 Li at 2.47 Å, 2 Np at 2.66 Å and 1 Cs at 3.58 Å", "S3": "3 Li (1 at 2.38 and 2 at 2.84 Å), 1 Np at 2.54 Å and 2 Cs at 3.52 Å"}, "shortest_distances_of_other_pairs_Å": {"Li–Li": 3.46, "Li–Np": 3.56}, "lowest_mixture_of_other_formulas": [{"formula": "CsLiNpS3", "space_group": "Cmcm", "share_of_atoms": 0.5, "formation_energy_eV_per_atom": -1.775, "structure_is_from": "OQMD"}, {"formula": "Li2S", "space_group": "Fm-3m", "share_of_atoms": 0.25, "formation_energy_eV_per_atom": -1.511, "structure_is_from": "the Materials Project"}, {"formula": "Np3S5", "space_group": "Pnma", "share_of_atoms": 0.167, "formation_energy_eV_per_atom": -2.07, "structure_is_from": "the Materials Project"}, {"formula": "NpS3", "space_group": "P2_1/m", "share_of_atoms": 0.083, "formation_energy_eV_per_atom": -1.421, "structure_is_by_analogy": true}], "energy_above_that_mixture_meV_per_atom": 101}, "structure": {"cell": {"a": 15.717, "b": 4.019, "c": 9.773, "beta": 96.13}, "sites": [["Cs", "2a", 0, 0, 0], ["Li", "2c", 0, 0, 0.5], ["Li", "4i", 0.3574, 0, 0.2988], ["Np", "4i", 0.3291, 0, 0.6558], ["S", "4i", 0.1604, 0, 0.5431], ["S", "4i", 0.2096, 0, 0.1834], ["S", "4i", 0.4914, 0, 0.7029]], "relaxed_in": "r²SCAN+rVV10", "before_relaxation": {"source": "a calculated one from the Alexandria database", "space_group": "C2/m", "cell": {"a": 15.716, "b": 4.002, "c": 10.083, "beta": 97.39}, "sites": [["Cs", "2a", 0, 0, 0], ["Li", "2c", 0, 0, 0.5], ["Li", "4i", 0.3548, 0, 0.3081], ["Np", "4i", 0.3299, 0, 0.6492], ["S", "4i", 0.1615, 0, 0.5394], ["S", "4i", 0.2057, 0, 0.1946], ["S", "4i", 0.4926, 0, 0.7006]]}}, "notes_on_the_results": {"notes": ["Through its 6 S, Li1 shares edges with 6 Li and 4 Np, and corners with 2 Np. Through its 4 S, Li2 shares edges with 2 Li and 3 Np, and corners with 2 Li (Li–S–Li 103°) and 3 Np. Through its 6 S, Np shares edges with 5 Li and 4 Np, and corners with 4 Li. That count leaves out Cs.", "The band gap is indirect, from the zone-boundary point k = (0, 0, 0.5) to a point near k = (0, 0.3, 0.08). The least direct gap lies at the zone-boundary point k = (0, 0, 0.5). r²SCAN puts the filled 5f levels of neptunium too high and the empty ones too low, so the real gap may be much wider than r²SCAN's. Here k is in the reciprocal axes of the conventional cell."]}, "run_times": {"relaxation_and_ground_state": ["The learned potential PET-OMat, first guess at the structure, which DFT may not use (12 atoms): 8 s on 4 vCPUs (AMD EPYC).", "r²SCAN+rVV10 single point, 4 runs (12 atoms): from 52 s (48 k-points, light settings) to 5.8 min (36 k-points, spin-polarised) on 4 vCPUs (Intel Xeon), summing to 14 min.", "r²SCAN+rVV10 single point, 14 runs (spin-polarised): from 26 s (12 atoms, 128 k-points, light settings) to 29 min (48 atoms, 36 k-points) on 16 vCPUs (Intel Xeon), summing to 61 min.", "r²SCAN+rVV10 relaxation, 4 runs (spin-polarised): from 4.8 min (12 atoms, 81 k-points, 9 steps) to 13 min (48 atoms, 16 k-points, 6 steps) on 16 vCPUs (Intel Xeon), summing to 34 min.", "r²SCAN+rVV10 single point with band energies, 6 runs (12 atoms, spin-polarised): from 3.2 min to 8.6 min (both of those: 144 k-points, bands at 141 k-points) on 16 vCPUs (Intel Xeon), summing to 31 min.", "r²SCAN+rVV10+SOC single point with band energies, 2 runs (12 atoms, 48 k-points): 12 min (bands at 12 k-points) and 29 min (with a search for the band edges over many further k-points) on 16 vCPUs (Intel Xeon).", "Together these used 45 vCPU-hours."]}}